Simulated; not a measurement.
{"material": "amorphous C₇₇Si₁₇N₆ at 2.705 g/cm³", "family": "covalent amorphous films", "design": {"base": "C", "second": "Si", "second_percent": 17, "third": "N", "third_percent": 6, "fourth": null, "fourth_percent": 0, "packing": 88}, "nominal_atomic_percent": {"C": 77.0, "N": 6.0, "Si": 17.0}, "method": "Learned potentials (NEPs) cooled 6 melts of about 100 atoms (starting temperature 4400 to 4700 K) at 39 to 660 K/ps, at the design's density. Of several coolings of each, the amorphous one of lowest energy was annealed by the learned potential PET-MAD. The amorphous ones were 4 from NEP89. r²SCAN+rVV10 then relaxed each glass's atoms at 0 K. Springs hindered gas molecules from forming while it was hot, and where there is Si they also hinder any O from bonding to C or H. The density is an input. So fast a quench leaves far more dangling bonds than a real film has, and the composition may really crystallise or unmix. VASP then calculated the cells in r²SCAN+rVV10 at one k-point, without spin. A learned potential proposes how the ions follow a strain or a field, and directions in which it slides are pinned. That can leave one cell's modulus a fifth too high. The moduli are Voigt's averages, an upper bound. Neighbours are counted within 0.4 Å of the sum of their covalent radii but not across four-membered rings, and their means are over the atoms other than hydrogen. The mean bond length averages each kind of bond's median, and leaves out bonds to hydrogen. The formation energy is from the elements' crystals and molecules, with no correction. The electrons' responses are plain r²SCAN's. The spectrum is of independent electrons on a finer mesh, with the empty bands raised by HSE06's shift. The index is at 633 nm, from ε∞ in a finite field, with that spectrum's dispersion.", "check_against_measurements": {"summary": "Against measurements on deposited films, at their measured densities, this method's mean error, and its root-mean-square error in a change, were: Young's modulus 15% high and 31% (9 cases, and 4 with no value); index 31% high and 76% (10 cases, and 7 with no value); dielectric constant κ 4% low and 23% (13 cases, and 1 with no value). Over amorphous materials of all sorts, they were 1% high and 2% for 50 bond lengths, and 1% high and 13% for 53 coordination numbers. The index did no better than predicting no change. No formation energy or thermal conductivity was compared.", "properties": {"Young's modulus": {"bar": "missed, with an error in a change of 31%, against a bar of 22% and 143% for predicting no change", "least_change_taken_as_resolved": "37%"}, "dielectric constant κ": {"bar": "missed, with an error in a change of 23%, against a bar of 15% and 40% for predicting no change", "least_change_taken_as_resolved": "27%"}, "mean bond length": {"bar": "missed, with an error in a change of 2.7% among films, against a bar of 2% and 22% for predicting no change", "least_change_taken_as_resolved": "4%"}, "mean coordination number": {"bar": "missed, with an error in a change of 13% (15% among films), against a bar of 10% and 69% for predicting no change", "least_change_taken_as_resolved": "17%"}}, "failed": {"refractive index": "an error in a change of 76%, against a bar of 3.5% and 18% for predicting no change"}}, "caution": "Some of these results are doubtful; see the notes after them.", "density_g_per_cm3": {"mean": 2.705, "standard_error": 0.0, "cells": 4}, "youngs_modulus_gpa": {"mean": 315.739, "standard_error": 2.53, "cells": 4}, "mean_coordination": {"mean": 3.455, "standard_error": 0.017, "cells": 4}, "mean_bond_length_angstrom": {"mean": 1.63, "standard_error": 0.01, "cells": 4}, "formation_energy_ev_per_atom": {"mean": 0.417, "standard_error": 0.017, "cells": 4}, "pressure_gpa": {"mean": 3.069, "standard_error": 1.099, "cells": 4}, "neighbours": {"C": {"C": {"number": 2.76, "median_distance_angstrom": 1.464}, "N": {"number": 0.026, "median_distance_angstrom": 1.417}, "Si": {"number": 0.552, "median_distance_angstrom": 1.904}}, "N": {"C": {"number": 0.333, "median_distance_angstrom": 1.417}, "Si": {"number": 2.625, "median_distance_angstrom": 1.74}}, "Si": {"C": {"number": 2.5, "median_distance_angstrom": 1.904}, "N": {"number": 0.926, "median_distance_angstrom": 1.74}, "Si": {"number": 0.735, "median_distance_angstrom": 2.398}}}, "notes_on_the_results": {"known_limit": "A later test found that the cells of amorphous C₇₇Si₁₇N₆ at 2.705 g/cm³ (a packing of 88) have partly unmixed. On average, C is 95% of the atoms in a cell's richer half and 55% in the other, where a random mix would give about 84% and 70%. The means over the cells may therefore depend on their size, and needn't be a uniform film's. ", "remarks": ["2 of the 6 melts ended with crystallites or stacked layers, and are left out.", "Cell 1 gave no response to a field. Its gap in r²SCAN is under 0.25 eV, which is too narrow for a finite field.", "Cell 2 gave no response to a field. Its gap in r²SCAN is under 0.25 eV, which is too narrow for a finite field.", "Cell 3 gave no response to a field. Its gap in r²SCAN is under 0.25 eV, which is too narrow for a finite field.", "Cell 4 gave no response to a field. The electrons didn't reach self-consistency.", "HSE06's highest filled and lowest empty levels at Γ, which may be a defect's, lie 0.25, 0.37, 0.57, 0.59 eV apart in the cells. It puts the six levels on each side of the gap 0.48 eV further apart, on average, than r²SCAN does."]}, "run_times": ["melt and quenches on learned NEPs in LAMMPS, and an anneal on PET-MAD-S 1.6, 6 runs (100 atoms): 4,160 to 6,567 s each on 4 vCPUs (AMD EPYC, Intel Xeon).", "r²SCAN+rVV10 relaxation in VASP, 4 runs (100 atoms): 226 to 624 s each on 16 vCPUs (AMD EPYC, Intel Xeon).", "a step, with no result, 4 runs: 31 to 5,504 s each on 16 vCPUs (AMD EPYC).", "r²SCAN+rVV10 elastic constants in VASP, 4 runs (100 atoms): 557 to 746 s each on 16 vCPUs (AMD EPYC).", "HSE06 levels in VASP, 4 runs (100 atoms): 64 to 517 s each on 16 vCPUs (AMD EPYC, Intel Xeon).", "r²SCAN optical spectrum in VASP, 4 runs (100 atoms): 173 to 425 s each on 16 vCPUs (AMD EPYC, Intel Xeon)."]}